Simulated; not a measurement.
{"step": "H in the N vacancy → the vacancy + H on a nearby anion, in a cell of charge +2", "site": "a vacancy of N", "place": "3.9 Å into the Al₀.₂₅Ga₀.₇₅N from interface 1, the metal face, (0001), of Al₀.₂₅Ga₀.₇₅N under Si₃N₄", "stack": "Si₃N₄ on the polar faces of Al₀.₂₅Ga₀.₇₅N", "series": ["the reactions of one N vacancy (at N104, a vacancy of N) in a stack of Si₃N₄ on the polar faces of Al₀.₂₅Ga₀.₇₅N, by the reagent", "the step H in the N vacancy → the vacancy + H on a nearby anion, in a cell of charge +2, at the N vacancy of Al₀.₂₅Ga₀.₇₅N in a stack of Si₃N₄ on the polar faces of Al₀.₂₅Ga₀.₇₅N, by its depth at interface 1, the metal face, (0001), of Al₀.₂₅Ga₀.₇₅N under Si₃N₄", "H in the N vacancy → the vacancy + H on a nearby anion, in a cell of charge +2, at the vacancy that N104 leaves in a stack of Si₃N₄ on the polar faces of Al₀.₂₅Ga₀.₇₅N, and in stacks of the same bonding, by the channel's share of Al"], "model": "The clean cell has 292 atoms and is 11.5 × 11.5 Å in the plane. It repeats 12 Å of Al₀.₂₅Ga₀.₇₅N and 11 Å of amorphous Si₃N₄, with no vacuum. In the plane the Al₀.₂₅Ga₀.₇₅N has r²SCAN's lattice constant of GaN (a = 3.184 Å). About a quarter of each plane's cations are Al, at random, but its band edges are an ordered alloy's. The film is one small network of about 3.0 g/cm³, which stands in for the glass. 10% of its atoms are H, which its band edges and permittivity leave out. Interface 1 has ten Ga–N and three Al–N bonds to the film. Interface 2 has seven N–Si bonds to the film, with three threefold N atoms left unbonded to it. Both faces' bonding was chosen by counting electrons, to fill every bond and to offset the crystal's polarisation. In r²SCAN the highest filled level, which lies mostly on N in the film, is 0.5 eV over the channel's valence edge. The cell has one twofold N atom, five fourfold N atoms and one fivefold Si atom. The cell has the bonds of a model of Si₃N₄ on the polar faces of GaN. That is one of 48 networks that were annealed by switching bonds under a model of springs, with 21 H atoms on chosen sorts of site. The learned potential PET-MAD relaxed the lowest, and r²SCAN chose among eight for a low energy, a clean gap, a small field in the channel and a usual density. The cell was aged until 47 anneals and pushes with PET-MAD proposed nothing that r²SCAN put 0.01 eV lower. r²SCAN then relaxed its atoms and its period. A real interface has many local structures, and this is only one.", "method": "Plane-wave PAW DFT in our DFT code, with waves that fade out about a cutoff of 510 eV and end at 561, the one k-point (¼, ¼, ¼) and 0.01 eV of Gaussian smearing. A model of springs sketched routes for this step, with its possible partners and the sides from which they meet. A learned potential followed those, and proposed 4 routes. The meta-GGA r²SCAN took a single point at each one's top, and relaxed the ends of each, with all atoms free in a fixed lattice. It ran a climbing-image nudged elastic band of five inner images on 3 of them, and the one with about the lowest top is given, with a preference for the named bonds and for low ends. The screened hybrid HSE06 then relaxed that route's ends and band again. The values in the double range-separated hybrid HISS are single points on HSE06's structures. A charge's periodic images are removed by this study's own solution of Komsa and Pasquarello's model for layered dielectrics. A band edge is the bulk's in the same functional, lined up by the potential in its layer. Every functional's start, top and end were solved with a search for lower electronic states. This is one step at one site of one model, and another mechanism can be lower. The energies have no vibrations, tunnelling or temperature.", "known_errors": "Against 10 measured activation energies of H₂'s reaction with dangling bonds and of the H's loss, with zero-point terms, HSE06 was 0.35 eV off on average (16% of their size). That missed our marks, but beat predicting no change between like cases. The others' mean misses were: HISS 0.36 eV (17%), r²SCAN 0.39 eV (18%). At the Si and Ge of a channel, its barriers counted from H₂ in the gas were on average 0.33 eV too low (21%), and its energies to free an H atom 0.48 eV too high (18%). Some of the measured barriers count from H₂ dissolved in the oxide, which could move that first error by 0.1 eV (6%) either way. Those are all in Si, SiGe, SiC or SiO₂, and no other material's, passivant's or step's energy was checked. In 162 cases drawn at random, a wider search from another seed found a top over 0.1 eV lower in r²SCAN for 11, by up to 1.05 eV (65% of its barrier). In 124 cases, VASP's r²SCAN barrier on the same structures differed by 0.01 eV on average (0.9%).", "notes": ["In r²SCAN another route's end, with the products placed otherwise, lies 0.38 eV under this one's, so the barrier from there is that much higher."], "conventions": "The reaction energy is the end's less the start's. Each is this route's own local minimum, with the reactants or the products side by side, and their lowest form can lie well under it. Atoms keep their numbers in the clean stack, but for added ones and the site's own H, which follow those, and z runs across the layers. Each near atom is given in one periodic image, so a bond may cross the cell's edge. An IAO charge is an atom's charge in our DFT code's intrinsic atomic orbitals. This thin cell's gap is wider than the bulk's, so it can hold a carrier on atoms that it would leave in a thick layer.", "bonds_in_HSE06": {"formed": ["N105–H293"]}, "barrier_eV": {"HSE06": 2.26, "HISS": 2.55, "r²SCAN": 2.2}, "reverse_barrier_eV": {"HSE06": 0.87, "HISS": 0.98, "r²SCAN": 0.76}, "reaction_energy_eV": {"HSE06": 1.39, "HISS": 1.57, "r²SCAN": 1.44}, "agreement_of_the_functionals": {"spread_of_the_barrier": "0.35 eV, or 15% of HSE06's barrier", "all_give_the_reaction_energy_one_sign": true}, "paths": {"HSE06": {"distance_along_it_angstrom": [0.0, 0.41, 0.89, 1.44, 1.9, 2.57, 2.64], "uncorrected_energy_eV": [0.0, 0.06, 0.37, 1.32, 2.25, 1.38, 1.38], "lengths_angstrom": {"N105–H293": [3.35, 3.05, 2.61, 2.05, 1.49, 1.04, 1.04], "Ga120–H293": [2.69, 2.43, 2.1, 1.92, 1.87, 2.1, 2.1]}}, "r²SCAN": {"distance_along_it_angstrom": [0.0, 0.5, 0.94, 1.48, 1.92, 2.3, 2.65], "uncorrected_energy_eV": [0.0, 0.09, 0.39, 1.39, 2.2, 1.57, 1.43], "lengths_angstrom": {"N105–H293": [3.36, 2.97, 2.57, 2.02, 1.49, 1.07, 1.04], "Ga120–H293": [2.7, 2.34, 2.03, 1.89, 1.85, 1.95, 2.09]}}}, "hydrogen's_vibrations_in_r²SCAN": {"moving_atoms_with_all_others_held": ["H293"], "harmonic_modes_per_cm": {"start": [703, 730, 844], "top": ["1353i", 839, 1196], "end": [776, 943, 3035]}, "zero_point_energy_to_add_eV": {"barrier": {"H": -0.015, "D": -0.011}, "reverse_barrier": {"H": -0.168, "D": -0.119}, "reaction_energy": {"H": 0.154, "D": 0.109}}}, "rates": {"about": "Estimates as (kT/h) exp(−barrier/kT), with any zero-point term above, and with no entropy or tunnelling. They are for atoms that already lie as at that end, so the supply of a reactant isn't in them. A barrier under 0.15 eV has none, nor has a path with no top between its ends, or an end that is held or that lies over a dip. The isotope ratio is from the harmonic partition functions of the modes above. An error of 0.1 eV is a factor of 18 at 125 °C, and of 6 at 400 °C.", "forward at 125 °C": {"log10_per_second": {"HSE06": -15.5, "HISS": -19.2, "r²SCAN": -14.7}, "spread_in_decades": 4.5, "rate_over_that_with_D_for_every_moving_H": 1.3}, "forward at 400 °C": {"log10_per_second": {"HSE06": -3.7, "HISS": -5.8, "r²SCAN": -3.2}, "spread_in_decades": 2.6, "rate_over_that_with_D_for_every_moving_H": 1.4}, "reverse at 125 °C": {"log10_per_second": {"HSE06": 4.0, "HISS": 2.6, "r²SCAN": 5.4}, "spread_in_decades": 2.8, "rate_over_that_with_D_for_every_moving_H": 4.4}, "reverse at 400 °C": {"log10_per_second": {"HSE06": 7.9, "HISS": 7.1, "r²SCAN": 8.7}, "spread_in_decades": 1.6, "rate_over_that_with_D_for_every_moving_H": 2.5}}, "electrons_in_HSE06": {"gap of Al₀.₂₅Ga₀.₇₅N, eV": 3.72, "start": {"iao_charges": {"H293": -0.17, "Ga89": 0.81, "Ga108": 0.82, "Ga118": 0.83, "Ga120": 0.89, "N105": -0.84}, "localised orbitals over the valence edge of Al₀.₂₅Ga₀.₇₅N": [{"eV": 3.3, "spin": "both", "filling": 0.0, "largest_shares": {"Ga120": 0.23, "H293": 0.14, "N135": 0.07, "N97": 0.06}}]}, "top": {"iao_charges": {"H293": 0.16, "Ga89": 0.67, "Ga108": 0.8, "Ga118": 0.67, "Ga120": 0.82, "N105": -0.82}, "localised orbitals over the valence edge of Al₀.₂₅Ga₀.₇₅N": [{"eV": 2.66, "spin": "both", "filling": 0.0, "largest_shares": {"Ga108": 0.19, "H293": 0.17, "N105": 0.11, "Ga89": 0.07}}]}, "end": {"iao_charges": {"H293": 0.3, "Ga89": 0.62, "Ga108": 0.67, "Ga118": 0.66, "Ga120": 0.85, "N105": -0.83}, "localised orbitals over the valence edge of Al₀.₂₅Ga₀.₇₅N": [{"eV": 3.08, "spin": "both", "filling": 0.0, "largest_shares": {"Ga120": 0.26, "N135": 0.07, "Ga89": 0.07, "N97": 0.06}}]}}, "ends_in_HSE06": {"start": [{"atom": "H293", "bonds_angstrom": {}}, {"atom": "Ga89", "bonds_angstrom": {"N75": 1.897, "N73": 1.897, "N63": 1.904}, "bond_angles_degrees": [113.6, 115.5, 116.6]}, {"atom": "Ga108", "bonds_angstrom": {"N123": 1.884, "N96": 1.888, "N103": 1.901}, "bond_angles_degrees": [111.8, 114.2, 116.5]}, {"atom": "Ga118", "bonds_angstrom": {"N133": 1.869, "N102": 1.891, "N101": 1.893}, "bond_angles_degrees": [110.6, 113.7, 117.0]}, {"atom": "Ga120", "bonds_angstrom": {"N105": 1.883, "N97": 1.884, "N135": 1.904}, "bond_angles_degrees": [115.7, 119.2, 120.2]}, {"atom": "N105", "bonds_angstrom": {"Ga120": 1.883, "Ga119": 1.954, "Ga90": 1.97, "Ga114": 1.99}, "bond_angles_degrees": [96.6, 107.6, 107.7, 109.2, 116.5, 118.2]}], "end": [{"atom": "H293", "bonds_angstrom": {"N105": 1.036}}, {"atom": "Ga89", "bonds_angstrom": {"N73": 1.939, "N63": 1.943, "N75": 1.956}, "bond_angles_degrees": [107.8, 109.9, 111.9]}, {"atom": "Ga108", "bonds_angstrom": {"N123": 1.922, "N96": 1.932, "N103": 1.953}, "bond_angles_degrees": [107.0, 109.4, 111.1]}, {"atom": "Ga118", "bonds_angstrom": {"N133": 1.9, "N101": 1.935, "N102": 1.947}, "bond_angles_degrees": [105.9, 109.7, 111.2]}, {"atom": "Ga120", "bonds_angstrom": {"N97": 1.867, "N135": 1.882, "N105": 1.974}, "bond_angles_degrees": [112.7, 116.8, 125.9]}, {"atom": "N105", "bonds_angstrom": {"H293": 1.036, "Ga120": 1.974, "Ga119": 2.017, "Ga90": 2.092, "Ga114": 2.31}}]}, "near_atoms_in_HSE06_angstrom": {"start": {"H293": [0.63, -1.6, 0.05], "N105": [-0.19, 1.65, 0.21], "Ga120": [1.24, 0.81, 1.09], "Ga118": [-1.28, -1.97, 0.73], "Ga89": [0.69, -1.44, -1.95], "Ga90": [-0.21, 1.65, -1.76], "Ga119": [-1.99, 1.16, 0.81], "N102": [-2.47, -0.62, 0.13], "N75": [1.12, 0.36, -2.38], "N97": [2.92, 0.94, 0.23], "Ga87": [-2.45, -0.61, -1.82], "N73": [-1.1, -1.91, -2.38], "N135": [1.15, 0.54, 2.97], "N74": [-1.98, 1.19, -2.37], "N133": [-1.04, -1.86, 2.58], "Ga114": [0.22, 3.5, 0.81], "N134": [-1.98, 1.16, 2.76], "Ga108": [2.15, -2.79, 0.74], "Ga149": [0.69, -1.34, 3.31], "Ga150": [-0.32, 1.82, 3.54], "N101": [-1.6, -3.73, 0.11], "N63": [2.04, -2.72, -2.35], "N123": [2.04, -2.59, 2.61], "Ga111": [4.23, -0.39, 0.83], "Al106": [3.39, 2.7, 0.87], "N103": [1.57, -4.49, 0.1], "Ga142": [3.06, 0.88, 3.63]}, "top, those over 0.1 Å from the start": {"H293": [0.0, 0.0, 0.0], "N105": [-0.19, 1.47, 0.17], "Ga120": [1.33, 0.7, 1.13], "Ga118": [-1.16, -1.89, 0.68], "Ga89": [0.65, -1.39, -1.81]}, "end, those over 0.1 Å from the start": {"H293": [-0.27, 0.46, -0.16], "N105": [-0.21, 1.44, 0.17], "Ga120": [1.35, 0.72, 1.15], "Ga118": [-1.1, -1.94, 0.68], "Ga89": [0.68, -1.45, -1.73], "Ga90": [-0.2, 1.68, -1.9], "Ga119": [-2.09, 1.14, 0.85], "Ga114": [0.27, 3.6, 0.83], "Ga108": [2.01, -2.66, 0.68]}}, "other_routes_in_r²SCAN": ["Its top lies 0.06 eV over the given one's.", "Its top lies 0.10 eV over the given one's."], "run_times": ["r²SCAN relaxation in our DFT code (292 atoms): 58 s on 16 vCPUs (AMD EPYC).", "r²SCAN single point with a search for lower states in our DFT code, 4 runs (292 atoms): 137 to 909 s each on 16 vCPUs (AMD EPYC, Intel Xeon).", "sketches of the reaction's routes from a model of springs: 5 s on 2 vCPUs (AMD EPYC).", "searches for saddles and their ends with a learned potential, and not DFT (292 atoms): 61 s on one shared H100.", "r²SCAN single point in our DFT code, 4 runs (292 atoms): 43 to 108 s each on 16 vCPUs (AMD EPYC 9755, AMD EPYC 9R45).", "r²SCAN relaxation of a reaction's end in our DFT code, 8 runs (292 atoms): 77 to 246 s each on 16 vCPUs (AMD EPYC, Intel Xeon).", "r²SCAN elastic band in our DFT code, 3 runs (292 atoms): 1,113 to 1,609 s each on 16 vCPUs (Intel Xeon).", "HSE06 relaxation in our DFT code (292 atoms): 342 s on 16 vCPUs (AMD EPYC).", "HSE06 single point with a search for lower states in our DFT code (292 atoms): 37 s on one H200.", "HSE06 relaxation of a reaction's end in our DFT code, 2 runs (292 atoms): 266 to 1,961 s each on 16 vCPUs (AMD EPYC, Intel Xeon).", "HSE06 elastic band in our DFT code (292 atoms): 2,290 s on 32 vCPUs (AMD EPYC).", "HSE06 single point with a search for lower states in our DFT code, 3 runs (292 atoms): 598 to 1,714 s each on 32 vCPUs (AMD EPYC, Intel Xeon).", "HISS single point with a search for lower states in our DFT code, 3 runs (292 atoms): 765 to 2,224 s each on 32 vCPUs (Intel Xeon).", "HISS single point with a search for lower states in our DFT code (292 atoms): 59 s on one H200.", "r²SCAN displacements of hydrogen in our DFT code, 3 runs (292 atoms): 218 to 391 s each on 16 vCPUs (Intel Xeon)."]}